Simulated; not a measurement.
{"film": "amorphous silicon oxycarbide with 9% C and no H", "gas": "HF", "method": "Plane-wave PAW DFT in VASP 6.6.1, at Γ, in fixed periodic cells with one neutral molecule or atom of the gas. The learned potential PET-MAD-S 1.6, with D3, proposed the sites and paths, and chose the optimiser's steps. Any structure here was then relaxed on r²SCAN+rVV10's own forces, with a cutoff of 400 eV and VASP's standard PAW datasets for most non-metals. Those settings also gave the vibrations, and leave multiple bonds such as N₂'s about 1% too long. Energies are single points at those structures, with more accurate datasets and a cutoff of 600 eV, in r²SCAN+rVV10, rev-vdW-DF2, PBE0-D3(BJ) and r²SCAN. The last lacks long-range dispersion, and any of them may prefer another site or path than the first's. Spin is assumed to be absent. Energies have no zero-point or thermal term, unless they say so.", "cells": "The film is modelled by 5 periodic cells, with no surface, which were chosen from 12 for a low energy and a wide gap. Each was built from chosen groups, with no dangling bond, by Wooten, Winer and Weaire's bond switching on our own rough springs, at a chosen 2.3 g/cm³, so its chemistry is assumed, and a deposited film has more defects. The learned potential PET-MAD-S 1.6 then relaxed each, with or without a brief anneal, and kept whichever of 50 or more local disturbances lowered it, and r²SCAN+rVV10 relaxed it to zero stress. This case tried 5 of them, with their atoms relaxed again in VASP.", "check_against_measurements": "This case has no verdict of its own. r²SCAN+rVV10's medians, with zero-point energy, were compared with measurements by marks that were set beforehand. Plain, melt-quenched amorphous SiO₂ passes, against silica glass. For He, Ne, H₂, O₂, Ar and N₂ the barriers to diffusion are off by 0.11 eV (14%) on average, and the permeabilities, at 200 to 1,000 °C, by a factor of 5. With Kr too, the permeabilities' activation energies are off by 0.16 eV (19%). Ar's barriers are too high, and O₂'s and N₂'s too low. SiO₂ of ordinary density that was built by bond switching is too open: its permeabilities are about 30 times too high, and their activation energies just miss their mark of 25%. A looser set of four barriers to diffusion, whose real films may differ from these cells, is off by 44%, and misses its mark of 35%. He's in amorphous ZrSiO₄ is within 1%, and water's is too low by under 10% in SiO₂ and by about a quarter in porous SiCOH, but H₂'s in hydrogenated carbon is six times too high. Against membranes that probably have pores or defects, with no mark, the activation energies of He and H₂ in SiC:H are six to eight times too high, and in the most methylated SiCOH, He's is about 20% too high and CO₂'s a third of the measured one. So a deposited film may pass a gas far more easily than these cells do.", "known_errors": "These are of the barrier to permeation in r²SCAN+rVV10, with percentages of the values' mean size. A case's cells scatter by 0.42 eV (37%) on average, as a standard deviation, so a median of five is itself rough. In cells of 22 films, nearly all of light elements, eight k-points or single points in a second code (our DFT code) each moved it by under 0.01 eV (under 1%) on average. Relaxing at the final settings moved it by 0.02 eV (1%), mostly through one cell that fell by a fifth. In the learned potential, eight copies of the cell with one molecule lowered it by 0.04 eV (3%) on average, and by up to 0.12 eV, in the 20 that converged. A harder search from another seed gave the same value, to 0.03 eV, in 24 of 28 cells, a lower one in two, a higher one in one, and no path in one. ", "film_alone": {"atoms_in_a_cell": {"Si": 42, "C": 10, "O": 64}, "density_g_per_cm3": 2.39, "median_gap_at_Γ_eV": {"r²SCAN+rVV10": 5.06, "rev-vdW-DF2": 4.44, "PBE0-D3(BJ)": 6.71, "r²SCAN": 5.12}}, "definitions": "A cell's path is the lowest that was found on which the gas can go on without end, in any one direction, through the periodic film. A window is a narrow place between two voids, and a top is a maximum of the energy along a path. The barrier to permeation is the highest top's energy minus the free gas's, and is negative where the whole path lies below that. The barrier to diffusion is that top's energy minus the cell's lowest site's, for a gas that has come to equilibrium among the sites. The gas has to stay whole, with no new covalent bond, though it may bind to a metal's ion, and H₂O, NH₃, HF and H₂ to any cation. Nothing here includes pinholes, cracks, grain boundaries, pores wider than a cell or transport after a reaction, any of which can carry far more in a real film. The potential searched the windows, dropping any hop in which the gas reacts, and it alone shows that a path joins up. DFT converged those of its tops that could be the highest, and their rivals, and then relaxed to both sides of the highest. A ring is a loop of the film's bonds at that top. The gas is followed in straight lines from the top to the minima on both sides, and may cross the smallest ring well before or after the top, which counts only if that ring is still whole. A larger ring is also named if one was found around the gas at the top. A top's lowest vibration is taken for the one along the path, and is left out. The gas's vibrations are harmonic, with the film held. One whose force constant is negative or under 0.05 eV/Å² is listed as soft, and is raised to that wherever it's used. The film's strain energy is that of its atoms as they stand, with the gas taken away, minus the relaxed film's. Two of the film's atoms count as bonded up to 0.33 Å beyond their covalent radii's sum, but not a metal to a metal, Si or Ge, nor two cations that only share an edge. A bond is listed as broken or made only if their distance also changes by more than 0.5 Å.", "cells_with_a_value": 5, "doubts": ["Some of these results are doubtful; see the notes after them."], "median_barrier_to_permeation_eV": {"r²SCAN+rVV10": -0.21, "rev-vdW-DF2": -0.1, "PBE0-D3(BJ)": -0.09, "r²SCAN": -0.07}, "methods_with_dispersion_agree_on_that": {"on_the_sign": true, "spread_eV": 0.12, "as_a_percent_of_r²SCAN+rVV10's": 57}, "median_barrier_to_diffusion_eV": {"r²SCAN+rVV10": 0.38, "rev-vdW-DF2": 0.43, "PBE0-D3(BJ)": 0.36, "r²SCAN": 0.39}, "r²SCAN+rVV10's_medians_with_the_gas's_zero-point_energy_eV": {"permeation": -0.14, "diffusion": 0.38}, "rough_permeability": {"about": "By transition-state theory at each cell's highest top alone: (kT/h) × (q_top/q_gas) × exp(−E/kT) × L²/(3V) ÷ RT. E is the barrier to permeation with no zero-point energy, L the path's repeat and V the cell's volume. q_top is the partition function of the gas's vibrations there, less the lowest, and q_gas the free ideal gas's in a unit volume, both from the bottoms of their wells. Every method takes r²SCAN+rVV10's vibrations. For a dilute gas, the flux through a film is this times the difference in pressure, divided by the thickness. It leaves out other paths and tops, tunnelling, the film's own motion and any change in the film on heating. It's therefore uncertain by a power of ten at best, and by many where the barrier is high, the film is cold or the cells differ. At 25 °C the median cell's lowest site would be half full at about 1e3 Pa, above which the gas isn't dilute and this may not hold.", "median_log10_of_mol_per_m_s_Pa": {"25 °C": {"r²SCAN+rVV10": -12.4, "rev-vdW-DF2": -14.4, "PBE0-D3(BJ)": -14.4, "r²SCAN": -14.8}, "200 °C": {"r²SCAN+rVV10": -13.4, "rev-vdW-DF2": -14.6, "PBE0-D3(BJ)": -14.7, "r²SCAN": -14.9}, "400 °C": {"r²SCAN+rVV10": -13.9, "rev-vdW-DF2": -14.7, "PBE0-D3(BJ)": -14.7, "r²SCAN": -14.9}, "900 °C": {"r²SCAN+rVV10": -14.2, "rev-vdW-DF2": -14.7, "PBE0-D3(BJ)": -14.7, "r²SCAN": -14.8}}, "r²SCAN+rVV10's_in_each_cell": {"25 °C": [-38.5, -9.8, -12.0, -15.0, -12.4], "200 °C": [-30.1, -11.1, -13.1, -15.1, -13.4], "400 °C": [-25.7, -11.8, -13.6, -15.1, -13.9], "900 °C": [-21.3, -12.3, -14.0, -15.0, -14.2]}}, "by_cell": {"cell 1": {"search": "The potential tried 71 windows and relaxed 15 hops among 53 sites, in 14,788 force calls. The path repeats after 11.5 Å. DFT was run at 1 of its 6 tops, and at 2 of rival paths.", "highest_top": {"energy_above_the_free_gas_eV": {"r²SCAN+rVV10": 1.3, "rev-vdW-DF2": 1.51, "PBE0-D3(BJ)": 1.41, "r²SCAN": 1.48}, "r²SCAN+rVV10": {"it_is": "a converged saddle", "zero-point_energy_above_the_free_gas's_eV": 0.09, "gas's_wavenumbers_per_cm": [360, 450, 690, 860, 3190], "gas's_bonds_Å": [0.973], "nearest_contacts_Å": "H···O 1.54, F···Si 2.18, H···O 2.24, F···O 2.29, H···O 2.30, F···Si 2.35", "gas's_Bader_charge": -0.04, "from_its_centre_to_the_untouched_film's_nearest_atom_Å": 1.92, "film's_largest_move_Å": "O 0.37", "film's_strain_energy_eV": 0.84, "film's_bonds_changed": "none", "gas's_atoms_from_its_centre_Å": "F 0.01 -0.03 -0.04; H -0.20 0.56 0.71", "film's_atoms_within_4_Å_of_that_centre": "O -0.59 -0.07 2.06; Si -0.16 -1.58 1.48; O 0.85 1.93 -0.71; O -0.11 -0.28 -2.31; Si -0.01 1.30 -1.97; O -0.83 -2.23 0.17; O 1.45 -1.63 1.60; O -1.48 2.46 0.90; O -1.44 2.06 -1.74; Si 0.92 -1.23 -3.17; Si -0.19 0.47 3.52; Si -2.16 2.88 -0.53; O 2.81 -2.28 -0.44; Si -2.26 -2.87 -0.27; Si 2.98 -1.89 1.14; O -0.86 -2.43 2.67; O 0.65 -2.70 -2.53; Si 1.80 3.19 -1.06; O -2.77 -2.09 -1.59"}}, "barrier_to_diffusion_eV": {"r²SCAN+rVV10": 1.85, "rev-vdW-DF2": 1.98, "PBE0-D3(BJ)": 1.85, "r²SCAN": 1.87}, "the_step_across_that_top_in_r²SCAN+rVV10": {"gas's_move_Å": 4.3, "film's_largest_move_Å": 0.2, "smallest_ring_found_that_the_gas_passes_through": "Si₇CO₆", "larger_ring_found_around_the_gas_at_the_top": "Si₈C₂O₆", "top_above_the_minima_on_its_two_sides,_at_the_relaxations'_settings_eV": [1.37, 1.75]}}, "cell 2": {"search": "The potential tried 67 windows and relaxed 173 hops among 64 sites, in 71,119 force calls. The path repeats after 11.6 Å. DFT was run at 11 of its 16 tops, and at 5 of rival paths.", "highest_top": {"energy_above_the_free_gas_eV": {"r²SCAN+rVV10": -0.27, "rev-vdW-DF2": -0.19, "PBE0-D3(BJ)": -0.19, "r²SCAN": -0.15}, "r²SCAN+rVV10": {"it_is": "a converged saddle", "zero-point_energy_above_the_free_gas's_eV": 0.03, "gas's_wavenumbers_per_cm": [70, 90, 130, 380, 3980], "gas's_bonds_Å": [0.935], "nearest_contacts_Å": "H···O 2.29, H···O 2.55, H···O 2.63, H···O 2.68, H···O 2.76, H···Si 2.87", "gas's_Bader_charge": -0.01, "from_its_centre_to_the_untouched_film's_nearest_atom_Å": 2.87, "film's_largest_move_Å": "O 0.03", "film's_strain_energy_eV": 0.03, "film's_bonds_changed": "none", "gas's_atoms_from_its_centre_Å": "F 0.02 -0.01 0.04; H -0.45 0.24 -0.72", "film's_atoms_within_4_Å_of_that_centre": "O 0.86 -1.45 -2.34; O 1.56 0.98 -2.24; Si 2.16 -0.53 -2.05; O 2.89 -0.77 -0.62; O -1.04 0.42 -2.94; O -2.80 1.20 -0.94; O -0.19 2.90 -1.38; Si 0.92 2.43 -2.50; Si -2.64 0.73 -2.52"}}, "barrier_to_diffusion_eV": {"r²SCAN+rVV10": 0.3, "rev-vdW-DF2": 0.29, "PBE0-D3(BJ)": 0.27, "r²SCAN": 0.26}, "the_step_across_that_top_in_r²SCAN+rVV10": {"gas's_move_Å": 2.0, "film's_largest_move_Å": 0.1, "smallest_ring_found_that_the_gas_passes_through": "Si₁₂CO₁₁", "larger_ring_found_around_the_gas_at_the_top": "Si₁₃CO₁₂", "top_above_the_minima_on_its_two_sides,_at_the_relaxations'_settings_eV": [0.28, 0.08]}}, "cell 3": {"search": "The potential tried 72 windows and relaxed 62 hops among 48 sites, in 36,564 force calls. The path repeats after 11.5 Å. DFT was run at 5 of its 8 tops, and at 0 of rival paths.", "highest_top": {"energy_above_the_free_gas_eV": {"r²SCAN+rVV10": -0.22, "rev-vdW-DF2": -0.1, "PBE0-D3(BJ)": -0.16, "r²SCAN": -0.08}, "r²SCAN+rVV10": {"it_is": "a converged saddle", "zero-point_energy_above_the_free_gas's_eV": 0.07, "gas's_wavenumbers_per_cm": [110, 260, 600, 750, 3570], "gas's_bonds_Å": [0.95], "nearest_contacts_Å": "H···O 1.57, F···O 2.62, F···O 2.62, H···Si 2.73, H···Si 2.80, H···O 2.97", "gas's_Bader_charge": -0.04, "from_its_centre_to_the_untouched_film's_nearest_atom_Å": 2.42, "film's_largest_move_Å": "O 0.15", "film's_strain_energy_eV": 0.11, "film's_bonds_changed": "none", "gas's_atoms_from_its_centre_Å": "F 0.02 -0.02 0.04; H -0.34 0.38 -0.74", "film's_atoms_within_4_Å_of_that_centre": "O -1.06 0.93 -2.02; O 0.33 0.91 2.47; O 0.81 -2.39 0.83; O -0.11 -2.77 -1.49; O -2.36 1.27 1.98; O 2.34 -0.81 2.24; Si -0.15 -3.36 0.03; O 1.12 -0.11 -3.28; Si -1.05 1.56 2.91; Si 1.53 -2.20 2.22; Si -0.40 0.45 -3.48; Si 1.74 0.44 3.09; Si -2.44 1.84 -1.90; O -3.15 1.86 -0.43; O -0.89 3.56 0.38; O 0.27 -2.02 3.26"}}, "barrier_to_diffusion_eV": {"r²SCAN+rVV10": 0.38, "rev-vdW-DF2": 0.43, "PBE0-D3(BJ)": 0.36, "r²SCAN": 0.39}, "the_step_across_that_top_in_r²SCAN+rVV10": {"gas's_move_Å": 3.5, "film's_largest_move_Å": 0.1, "smallest_ring_found_that_the_gas_passes_through": "Si₉O₉", "top_above_the_minima_on_its_two_sides,_at_the_relaxations'_settings_eV": [0.15, 0.23]}}, "cell 4": {"search": "The potential tried 71 windows and relaxed 17 hops among 57 sites, in 15,401 force calls. The path repeats after 11.8 Å. DFT was run at 1 of its 11 tops, and at 0 of rival paths.", "highest_top": {"energy_above_the_free_gas_eV": {"r²SCAN+rVV10": -0.07, "rev-vdW-DF2": 0.07, "PBE0-D3(BJ)": 0.06, "r²SCAN": 0.09}, "r²SCAN+rVV10": {"it_is": "a converged saddle", "zero-point_energy_above_the_free_gas's_eV": 0.08, "gas's_wavenumbers_per_cm": [170, 290, 680, 840, 3460], "gas's_bonds_Å": [0.955], "nearest_contacts_Å": "H···O 1.57, H···Si 2.46, F···O 2.49, F···O 2.66, H···O 2.73, H···O 2.75", "gas's_Bader_charge": -0.05, "from_its_centre_to_the_untouched_film's_nearest_atom_Å": 2.3, "film's_largest_move_Å": "O 0.21", "film's_strain_energy_eV": 0.16, "film's_bonds_changed": "none", "gas's_atoms_from_its_centre_Å": "F -0.04 -0.03 0.01; H 0.74 0.48 -0.19", "film's_atoms_within_4_Å_of_that_centre": "O 2.19 0.62 -0.78; O -2.05 0.76 1.26; O -0.94 -2.03 -1.49; O 0.42 1.40 2.39; O 0.89 -0.76 -2.62; Si 2.23 -0.75 -1.71; Si -1.19 1.45 2.45; Si -0.63 -1.29 -2.90; O 2.65 -1.84 -0.54; O -0.72 3.24 -0.08; O -3.02 0.71 -1.30; Si -3.25 1.11 0.22; Si 3.46 0.93 0.24; O 2.77 2.01 1.28; Si 1.96 1.76 2.70; O -1.89 -0.31 -3.32; Si -2.16 -3.04 -1.16"}}, "barrier_to_diffusion_eV": {"r²SCAN+rVV10": 0.46, "rev-vdW-DF2": 0.51, "PBE0-D3(BJ)": 0.49, "r²SCAN": 0.47}, "the_step_across_that_top_in_r²SCAN+rVV10": {"gas's_move_Å": 3.9, "film's_largest_move_Å": 0.1, "smallest_ring_found_that_the_gas_passes_through": "Si₇O₇", "top_above_the_minima_on_its_two_sides,_at_the_relaxations'_settings_eV": [0.28, 0.16]}}, "cell 5": {"search": "The potential tried 71 windows and relaxed 20 hops among 49 sites, in 15,344 force calls. The path repeats after 11.7 Å. DFT was run at 6 of its 10 tops, and at 6 of rival paths.", "highest_top": {"energy_above_the_free_gas_eV": {"r²SCAN+rVV10": -0.21, "rev-vdW-DF2": -0.1, "PBE0-D3(BJ)": -0.09, "r²SCAN": -0.07}, "r²SCAN+rVV10": {"it_is": "a converged saddle", "zero-point_energy_above_the_free_gas's_eV": 0.08, "gas's_wavenumbers_per_cm": [170, 280, 640, 660, 3570], "gas's_bonds_Å": [0.951], "nearest_contacts_Å": "H···O 1.63, F···O 2.46, H···O 2.49, F···Si 2.61, F···O 2.63, H···Si 2.67", "gas's_Bader_charge": -0.04, "from_its_centre_to_the_untouched_film's_nearest_atom_Å": 2.41, "film's_largest_move_Å": "O 0.21", "film's_strain_energy_eV": 0.17, "film's_bonds_changed": "none", "gas's_atoms_from_its_centre_Å": "F -0.04 0.02 -0.01; H 0.79 -0.41 0.15", "film's_atoms_within_4_Å_of_that_centre": "O 1.98 -1.36 -0.43; O -2.47 0.35 0.14; O -0.62 0.88 2.40; Si -2.00 0.35 1.69; O 1.45 -0.60 2.53; O 1.69 1.96 1.65; O 0.10 -1.56 -2.65; Si 1.48 -1.98 -1.89; O -2.28 -1.11 2.34; Si 0.35 0.15 3.47; Si 3.52 -1.43 0.25; Si 0.88 3.37 1.77; O 1.09 -3.52 -1.55"}}, "barrier_to_diffusion_eV": {"r²SCAN+rVV10": 0.38, "rev-vdW-DF2": 0.42, "PBE0-D3(BJ)": 0.34, "r²SCAN": 0.35}, "the_step_across_that_top_in_r²SCAN+rVV10": {"gas's_move_Å": 3.1, "film's_largest_move_Å": 0.1, "smallest_ring_found_that_the_gas_passes_through": "Si₁₀CO₉", "top_above_the_minima_on_its_two_sides,_at_the_relaxations'_settings_eV": [0.26, 0.11]}}}, "notes_on_the_results": {"doubts": ["The gas broke up or bonded to the film in 54 of the learned potential's 776 relaxations to a site, and in r²SCAN+rVV10's runs at 1 of 57 sites and tops. Those runs are left out. Many starts force it into tight places, so that share isn't a likelihood. Such a reaction could hold it more tightly, or carry it through in another form. A path also has to go round any hop in which it reacts, which can make the barrier far higher.", "The search in cell 2 stopped at its limit, so a lower path is more likely to have been missed there.", "In cell 5, r²SCAN+rVV10 confirmed no saddle at 1 of the path's tops, and slid well aside and below the proposal there, so the value may be too low."]}, "run_times": ["r²SCAN+rVV10 relaxation and vibrations of the free gas, in VASP (2 atoms): 341 s on 16 vCPUs (Intel Xeon).", "single points in r²SCAN+rVV10, then rev-vdW-DF2, then r²SCAN, then PBE0-D3(BJ), in VASP, 16 runs (2 to 118 atoms): 238 to 1,899 s each on 16 vCPUs (AMD EPYC, Intel Xeon).", "r²SCAN+rVV10 relaxation of the film alone, in VASP, 6 runs (116 atoms): 166 to 425 s each on 16 vCPUs (AMD EPYC, Intel Xeon).", "the search for sites and paths with the learned potential PET-MAD-S 1.6, 5 runs (118 atoms): 2,710 to 10,550 s each on 16 vCPUs (AMD EPYC).", "r²SCAN+rVV10 relaxation of the gas at a site, in VASP, 20 runs (118 atoms): 164 to 496 s each on 16 vCPUs (AMD EPYC, Intel Xeon).", "r²SCAN+rVV10 search for the saddle at a top, in VASP, 37 runs (118 atoms): 291 to 4,028 s each on 16 vCPUs (AMD EPYC, Intel Xeon).", "r²SCAN+rVV10 relaxations from both sides of the highest top, in VASP, 5 runs (118 atoms): 1,021 to 1,771 s each on 16 vCPUs (AMD EPYC, Intel Xeon).", "single points in r²SCAN+rVV10, in VASP, 10 runs (116 atoms): 229 to 505 s each on 16 vCPUs (AMD EPYC, Intel Xeon).", "r²SCAN+rVV10 vibrations of the gas in the held film, in VASP, 10 runs (118 atoms): 630 to 1,331 s each on 16 vCPUs (AMD EPYC, Intel Xeon)."]}